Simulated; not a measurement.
{"title": "Selective deposition: a molecule's loss from a full layer of SiMe₃(NEt₂) [(diethylamino)trimethylsilane] on amorphous HfO₂ with 6.7 OH per nm², by H₂O [water]", "notation": "A star marks what is bound to the surface. Where an atom or a bond is called the face's, it may be the layer's.", "scope": "Only a few sorts of loss were searched, and “the by-product” is whatever leaves the layer. No other isomer of what leaves was searched.", "series": [{"series": "Selective deposition: a molecule's loss from a layer of SiMe₃(NEt₂) [(diethylamino)trimethylsilane] on each surface, by H₂O [water]", "what_changes": "the surface"}, {"series": "Selective deposition: a molecule's loss from a layer of each inhibitor on amorphous HfO₂ with 6.7 OH per nm², by H₂O [water]", "what_changes": "the inhibitor"}, {"series": "Selective deposition: a molecule's loss from a layer of SiMe₃(NEt₂) [(diethylamino)trimethylsilane] on amorphous HfO₂ with 6.7 OH per nm², by each co-reactant", "what_changes": "the co-reactant"}], "method": {"slab": "The slab was cut from a glass that the learned potential PET-MAD-S 1.6 quenched from the melt, and that r²SCAN+rVV10 relaxed to zero stress. Its lower part is held, and carries three split water molecules. That potential placed the water, and annealed the slab, and r²SCAN+rVV10 then chose among several forms. It carries a layer of SiC₃H₉ from SiMe₃(NEt₂), held by Si–O bonds, in place of some of the face's H (SiMe₃(NEt₂) + H* → SiC₃H₉* + C₄H₁₁N), with 3 in the cell, or 2.5 per nm². Learned potentials proposed that packing, and it's full by our own criterion. For each sort of loss up to three molecules were tried, from the half that the potential finds better held (or the nearest pairs, for a disulfide), and the easiest is given. A weaker one may go sooner, and the last ones later. For this record DFT relaxed all but the 49 held atoms of the slab's 141 (Hf₂₈Si₃C₉H₃₈O₆₃), in a periodic cell of 11.05 by 10.82 Å at 92° (1.19 nm²) that is 32.5 Å high.", "dft": "Plane-wave PAW DFT in our DFT code, with a cutoff of 540 eV (around which the plane waves fade out), the Γ point alone, Gaussian smearing of 0.01 eV and a dipole correction. Each gas is one molecule in a box, at the same cutoff. Structures were converged on r²SCAN+rVV10's own forces, to 0.03 eV/Å unless a doubt says otherwise, by our optimiser, in which a learned potential only chooses the next point. Each energy is then a single point with a search for lower electronic states, magnetic ones included. The values in HSE06-D3(BJ), optB88-vdW, rev-vdW-DF2 and ωB97M-V are such single points on r²SCAN+rVV10's structures, and not those methods' own minima or saddles. VASP 6.6.1 repeated r²SCAN+rVV10's single points, with its own PAW datasets and a cutoff of 600 eV.", "search_for_poses": "The bound state is the lowest unreacted one that the searches for reactions met, so only places near the reacting sites were tried.", "search_for_reactions": "The sorts of reaction were chosen by rule, from the molecule's groups and the face's sites. Each was searched with the potential PET-MAD (PET-MAD-S 1.6, learned from r²SCAN without spin), with D3(BJ) added, from many docked starts at a few sites of each kind, by climbing from half-made bonds and by driving them. DFT followed the likeliest paths of the likeliest sorts, going by their tops and by how firmly their products are held. A product is its own path's, and a lower one may lie at another site. A saddle has a negative curvature in DFT, and was followed down on both sides. No barrier was searched for between the gas, the bound state and a path's own start. A lower path, or another reaction altogether, may exist.", "warnings": "The optimiser's points go through the program's interface for dynamics, which can warn of a trajectory's energy whenever the search jumps to an unrelated structure. A real change of electronic state at a given structure shows against its single point, and is then listed as a doubt.", "states": "All of these are r²SCAN+rVV10's, unless a key names another method. An atom's number is its place in the cell, and a bonded neighbour is any atom within about 1.3 times the sum of the covalent radii, which at a saddle can be a mere contact. Energies count from the surface before the step, with any arriving gas far away. An imaginary wavenumber is from DFT's curvature along a direction that the optimiser's model gave, so its size is a lower limit. A slab's gap and edges are those of the whole thin slab at its k-points, surface states and underside included, so they aren't the material's own. Where a molecule has no bound empty level, its LUMO is a state of its box. The dipole is the whole cell's, and is positive where its positive end is on top. Lists of vibrations hold the other atoms still, and so can give a smaller imaginary one. Positions are those of the molecule and the atoms that hold it, with the vacuum along +z."}, "known_errors": ["This method's transition states missed our check against measurements: r²SCAN+rVV10 put 18 of 19, mostly of small molecules on silicon and metals, lower against the gas than experiments do, and was off by 0.38 eV on average (76% of their mean size, or 3.7 decades in a rate at 250 °C), and rev-vdW-DF2 by 0.30 eV (59%). A second check judged r²SCAN+rVV10's mean errors by pass marks that we fixed beforehand. Its measurements are mostly of small molecules, and its desorptions mostly of weakly bound ones, near 200 K. The 55 free-energy barriers to desorption from metals were 22% off, mostly too high, which passes, but is no better than guessing one value for all (rev-vdW-DF2 was 30% off, mostly too low, and misses). Without Au and Ag r²SCAN+rVV10's error is 32%, which would miss. The 31 on bare oxides and graphite were 18% off, which passes (rev-vdW-DF2 was 29% off, and misses). The 20 prefactors of desorption were 1.5 decades off, mostly too high, which only just passes, but is no better than guessing one value for all. The 16 free-energy barriers to a first reaction on metals were 26% off, mostly too low, which misses (rev-vdW-DF2 was 26% off, mostly too low, and misses). The 14 free-energy barriers to a layer's decomposition on metals were 51% off, mostly too high, which misses, and is no better than guessing one value for all (rev-vdW-DF2 was 50% off, and misses). The worst was four times too high, in a perfect layer that left its fragments no free site, and 3 more layers gave no value. The 10 chances that a precursor reacts at a collision were 4.2 decades off, too high in 8, which misses, and is no better than guessing one value for all (rev-vdW-DF2 was 4.0 decades off, too high in 8, and misses). About half of those references are our estimates from the dose that saturates a face, whereas the calculation is for its best site. The 12 chances that H₂ or CH₄ reacts at a collision with a metal were 1.6 decades off, too high in 12, which passes (rev-vdW-DF2 was 1.0 decades off, too high in 10, and passes). The 43 full layers' densities were 27% off, which misses. On metals the outcome was right for 42 of 43 molecules that react on heating, and 18 of 27 that leave whole, which misses. Another 5 of its slowest cases hadn't ended. No rate was checked for a precursor of Mo, Ru or Hf, on a native oxide, or for any precursor on a layer.", "Outside the rates, energies are electronic ones, extrapolated to no smearing, with no zero-point, thermal or entropy terms and no spin–orbit coupling. They hold for this slab and coverage, and the slab's size wasn't varied for this case.", "The layer is one small, perfect patch, and its neighbours' rearranging adds noise to every energy. A molecule beside a gap, a step or an earlier loss may go much sooner. One that has made further bonds to the face or to its neighbours, which this layer leaves out, may go much later.", "These are calculated steps on ideal slabs, and no forecast of whether or where a film grows, even where the methods agree. A rule that we built on such steps called 22 of 50 published cases of selective deposition rightly (44%), where always saying “no selectivity” gets 25."], "doubts": ["This is one patch of 1.2 nm² of one glass, whose sites differ from each other and from other patches'.", "Some of these results are doubtful; see the notes after them."], "binding": {"value": {"quantity": "adsorption energy, which is negative where it binds. With its sign turned it's the barrier to desorption, if none lies in the way of adsorption", "eV": {"r²SCAN+rVV10": -0.81, "HSE06-D3(BJ)": -0.78, "optB88-vdW": -0.81, "rev-vdW-DF2": -0.78, "ωB97M-V": -0.75, "r²SCAN+rVV10 in VASP": -0.81}, "agreement": "The slab's 5 methods with dispersion agree on the sign, and span 0.06 eV, or 7% of r²SCAN+rVV10's value."}, "held_by": "1 hydrogen bond between its H and the face's O and 2 hydrogen bonds between its O and the face's H", "shortest_distances_Å": {"its H to the face's O": 1.68, "its O to the face's H": 1.98}, "its_most_stretched_bond": "O–H, by 4%", "states": {"the surface alone": {"bonded_neighbours_Å": {"O83": "Hf84 2.09, Hf69 2.20, Hf64 2.21", "H96": "O82 0.96"}, "bader_charges_e": {"O83": -1.36, "H96": 0.57}, "gap_eV": {"r²SCAN+rVV10": 4.37, "HSE06-D3(BJ)": 5.45}, "band_edges_from_the_vacuum_eV": {"r²SCAN+rVV10": {"highest_filled": -5.59, "lowest_empty": -1.22}, "HSE06-D3(BJ)": {"highest_filled": -6.28, "lowest_empty": -0.84}}, "dipole_e_Å": 0.57}, "the free molecule": {"bonded_neighbours_Å": {"O142": "H143 0.96, H144 0.96", "H144": "O142 0.96"}, "bader_charges_e": {"O142": -1.13, "H144": 0.57}, "homo_lumo_gap_eV": {"r²SCAN+rVV10": 7.22, "HSE06-D3(BJ)": 7.97}}, "the bound molecule": {"bonded_neighbours_Å": {"O83": "Hf84 2.13, Hf69 2.22, Hf64 2.27", "H96": "O82 0.97", "O142": "H143 0.96, H144 1.00", "H144": "O142 1.00"}, "bader_charges_e": {"O83": -1.38, "H96": 0.61, "O142": -1.22, "H144": 0.63, "sum over the atoms from the gas": -0.02}, "gap_eV": {"r²SCAN+rVV10": 4.37, "HSE06-D3(BJ)": 5.41}, "dipole_e_Å": 0.57}}, "vibrations": {"method": "r²SCAN+rVV10, harmonic, with imaginary wavenumbers written as negative", "moving_atoms": "H4O2", "zero_point_energy_less_the_reactants_eV": 0.09, "wavenumbers_per_cm": [3846, 3593, 3559, 3117, 1646, 973, 864, 745, 624, 550, 480, 464, 430, 331, 312, 197, 124, 86]}, "positions_Å": "Hf64 2.57 -0.72 14.74; Hf69 -0.62 -2.21 14.74; O82 3.43 -0.04 16.67; O83 1.28 -2.19 15.90; Hf84 2.21 -4.02 15.35; H96 3.01 -0.31 17.50; O142 2.04 -1.78 18.41; H143 1.34 -1.78 19.07; H144 1.59 -1.92 17.53"}, "reactions": [{"sort": "the group's replacement by the co-reactant", "equation": "C₃H₉OSi* + H₂O → C₃H₁₀OSi + OH*", "reacting_bonds": {"where_the_path's_search_began": "at a Hf atom bonded to six O, for the first molecule that was tried", "bonds_to_form": ["H143–O102", "O142–Hf55"], "bonds_to_break": ["O142–H143"], "bonds_free_to_break_or_stay": ["O102–Hf55"]}, "outcome": "Two saddles were found on the path.", "values": [{"quantity": "barrier, from the bound molecule to the highest saddle", "eV": {"r²SCAN+rVV10": 0.8, "HSE06-D3(BJ)": 0.92, "optB88-vdW": 0.86, "rev-vdW-DF2": 0.9, "ωB97M-V": 0.8, "r²SCAN+rVV10 in VASP": 0.79}, "agreement": "The slab's 5 methods with dispersion span 0.12 eV, or 15% of r²SCAN+rVV10's value."}, {"quantity": "energy of the highest saddle, from the reactants apart", "eV": {"r²SCAN+rVV10": 0.0, "HSE06-D3(BJ)": 0.14, "optB88-vdW": 0.05, "rev-vdW-DF2": 0.12, "ωB97M-V": 0.05, "r²SCAN+rVV10 in VASP": -0.02}, "agreement": "The slab's 5 methods with dispersion span 0.14 eV."}, {"quantity": "reaction energy with all the products on the surface, from the reactants apart", "eV": {"r²SCAN+rVV10": -0.03, "HSE06-D3(BJ)": 0.07, "optB88-vdW": -0.01, "rev-vdW-DF2": 0.07, "ωB97M-V": -0.03, "r²SCAN+rVV10 in VASP": -0.04}, "agreement": "The slab's 5 methods with dispersion lie on both sides of zero, and span 0.10 eV."}, {"quantity": "reaction energy with the by-product in the gas, from the reactants apart", "eV": {"r²SCAN+rVV10": 0.42, "HSE06-D3(BJ)": 0.56, "optB88-vdW": 0.55, "rev-vdW-DF2": 0.38, "ωB97M-V": 0.52, "r²SCAN+rVV10 in VASP": 0.43}, "agreement": "The slab's 5 methods with dispersion agree on the sign, and span 0.18 eV, or 43% of r²SCAN+rVV10's value."}, {"quantity": "desorption energy of the by-product, which includes the surface's relaxation afterwards, with no barrier searched for", "eV": {"r²SCAN+rVV10": 0.46, "HSE06-D3(BJ)": 0.49, "optB88-vdW": 0.56, "rev-vdW-DF2": 0.3, "ωB97M-V": 0.55, "r²SCAN+rVV10 in VASP": 0.47}, "agreement": "The slab's 5 methods with dispersion agree on the sign, and span 0.26 eV, or 57% of r²SCAN+rVV10's value."}], "states": [{"state": "the path's start", "is": "a minimum", "energy_eV": -0.43, "lengths_Å": {"H143–O102": 1.79, "O142–Hf55": 3.93, "O142–H143": 0.98, "O102–Hf55": 2.06}}, {"state": "saddle 1", "is": "a saddle", "energy_eV": -0.08, "lengths_Å": {"H143–O102": 1.73, "O142–Hf55": 3.01, "O142–H143": 0.98, "O102–Hf55": 2.08}, "angles_deg": {"O142–H143–O102": 145, "Hf55–O102–H143": 91, "H143–O142–Hf55": 64, "O102–Hf55–O142": 58}, "imaginary_wavenumber_per_cm": 65, "bonded_neighbours_Å": {"Hf55": "O81 2.03, O70 2.05, O102 2.08, O94 2.16, O72 2.18, O97 2.19", "O102": "Si116 1.65, Hf55 2.08", "O142": "H144 0.96, H143 0.98", "H143": "O142 0.98"}, "bader_charges_e": {"Hf55": 2.75, "O102": -1.54, "O142": -1.21, "H143": 0.62}, "gap_eV": {"r²SCAN+rVV10": 4.38, "HSE06-D3(BJ)": 5.44}, "dipole_e_Å": 0.5}, {"state": "intermediate 1", "is": "a minimum", "energy_eV": -0.16, "lengths_Å": {"H143–O102": 1.66, "O142–Hf55": 2.41, "O142–H143": 0.99, "O102–Hf55": 2.14}}, {"state": "saddle 2", "is": "a saddle", "energy_eV": 0.0, "lengths_Å": {"H143–O102": 1.15, "O142–Hf55": 2.19, "O142–H143": 1.25, "O102–Hf55": 2.36}, "angles_deg": {"O142–H143–O102": 147, "Hf55–O102–H143": 73, "H143–O142–Hf55": 79, "O102–Hf55–O142": 61}, "imaginary_wavenumber_per_cm": 339, "bonded_neighbours_Å": {"Hf55": "O81 2.01, O70 2.08, O72 2.16, O94 2.17, O142 2.19, O97 2.21, O102 2.36, H143 2.30", "O102": "H143 1.15, Si116 1.67, Hf55 2.36", "O142": "H144 0.96, H143 1.25, Hf55 2.19", "H143": "O102 1.15, O142 1.25, Hf55 2.30"}, "bader_charges_e": {"Hf55": 2.76, "O102": -1.52, "O142": -1.25, "H143": 0.64}, "gap_eV": {"r²SCAN+rVV10": 4.4, "HSE06-D3(BJ)": 5.39}, "dipole_e_Å": 0.63}, {"state": "the path's end", "is": "a minimum", "energy_eV": -0.03, "lengths_Å": {"H143–O102": 1.01, "O142–Hf55": 2.09, "O142–H143": 1.54, "O102–Hf55": 2.56}, "bonded_neighbours_Å": {"Hf55": "O81 2.01, O142 2.09, O70 2.09, O72 2.17, O94 2.18, O97 2.20, O102 2.56", "O102": "H143 1.01, Si116 1.68, Hf55 2.56", "O142": "H144 0.96, Hf55 2.09", "H143": "O102 1.01"}, "bader_charges_e": {"Hf55": 2.75, "O102": -1.51, "O142": -1.26, "H143": 0.65}, "gap_eV": {"r²SCAN+rVV10": 4.4, "HSE06-D3(BJ)": 5.34}, "dipole_e_Å": 0.69}, {"state": "the surface after the step", "is": "a minimum", "lengths_Å": {"O142–Hf55": 2.0}, "bonded_neighbours_Å": {"Hf55": "O142 2.00, O70 2.02, O81 2.05, O72 2.17, O97 2.18, O94 2.18", "O142": "H144 0.96, Hf55 2.00"}, "bader_charges_e": {"Hf55": 2.73, "O142": -1.26}, "gap_eV": {"r²SCAN+rVV10": 4.35, "HSE06-D3(BJ)": 5.31}, "band_edges_from_the_vacuum_eV": {"r²SCAN+rVV10": {"highest_filled": -5.51, "lowest_empty": -1.16}, "HSE06-D3(BJ)": {"highest_filled": -6.2, "lowest_empty": -0.89}}, "dipole_e_Å": 0.62}, {"state": "the leaving gas", "is": "a molecule of SiC₃H₁₀O", "lengths_Å": {"H143–O102": 0.96}, "bonded_neighbours_Å": {"O102": "H143 0.96, Si116 1.66", "H143": "O102 0.96"}, "bader_charges_e": {"O102": -1.43, "H143": 0.58}, "homo_lumo_gap_eV": {"r²SCAN+rVV10": 6.59, "HSE06-D3(BJ)": 6.97}}], "vibrations_at_its_top": {"method": "r²SCAN+rVV10, harmonic, with imaginary wavenumbers written as negative", "moving_atoms": "C3H12O2Si", "zero_point_energy_less_the_reactants_eV": 0.01, "wavenumbers_per_cm": [3858, 3554, 3126, 3118, 3096, 3088, 3083, 3064, 3014, 3010, 3001, 1683, 1471, 1457, 1449, 1444, 1442, 1435, 1346, 1280, 1273, 1266, 948, 886, 855, 846, 791, 762, 745, 731, 698, 696, 678, 671, 638, 598, 531, 525, 347, 315, 268, 247, 238, 207, 192, 190, 175, 156, 148, 112, 106, 82, 55, -304]}, "positions_Å": {"saddle 2": "Hf55 4.13 4.91 17.07; O102 5.71 5.69 18.65; Si116 7.10 5.18 19.41; C117 6.55 4.19 20.90; H118 5.79 3.45 20.66; H119 6.13 4.87 21.65; H120 7.39 3.67 21.37; C121 8.16 4.21 18.20; H122 8.63 3.34 18.65; H123 7.65 3.89 17.28; H124 8.98 4.86 17.85; C125 8.10 6.62 20.02; H126 7.52 7.29 20.66; H127 8.49 7.20 19.18; H128 8.95 6.26 20.61; O142 3.58 5.00 19.19; H143 4.73 5.49 19.21; H144 2.87 5.61 19.43", "the surface after the step": "Hf55 4.18 4.87 16.88; O70 5.81 5.40 15.81; O72 5.12 2.98 17.40; O81 3.19 5.24 15.13; O94 2.94 6.64 17.19; O97 2.52 3.49 17.17; O142 4.95 5.50 18.62; H144 4.79 6.27 19.16"}}, {"sort": "the group's removal with the co-reactant", "equation": "C₃H₉Si* + H₂O → C₃H₁₀OSi + H*", "reacting_bonds": {"where_the_path's_search_began": "with its hydrogen going to an O atom bonded to one Hf and one Si, for the first molecule that was tried", "bonds_to_form": ["Si116–O142", "H143–O102"], "bonds_to_break": ["O142–H143", "Si116–O102"]}, "outcome": "One saddle was found on the path.", "values": [{"quantity": "barrier, from the bound molecule to the highest saddle", "eV": {"r²SCAN+rVV10": 1.97, "HSE06-D3(BJ)": 2.02, "optB88-vdW": 2.0, "rev-vdW-DF2": 1.98, "ωB97M-V": 1.97, "r²SCAN+rVV10 in VASP": 1.97}, "agreement": "The slab's 5 methods with dispersion span 0.05 eV, or 3% of r²SCAN+rVV10's value."}, {"quantity": "energy of the highest saddle, from the reactants apart", "eV": {"r²SCAN+rVV10": 1.16, "HSE06-D3(BJ)": 1.24, "optB88-vdW": 1.2, "rev-vdW-DF2": 1.2, "ωB97M-V": 1.22, "r²SCAN+rVV10 in VASP": 1.16}, "agreement": "The slab's 5 methods with dispersion agree on the sign, and span 0.08 eV, or 7% of r²SCAN+rVV10's value."}, {"quantity": "reaction energy with all the products on the surface, from the reactants apart", "eV": {"r²SCAN+rVV10": -0.41, "HSE06-D3(BJ)": -0.33, "optB88-vdW": -0.38, "rev-vdW-DF2": -0.35, "ωB97M-V": -0.34, "r²SCAN+rVV10 in VASP": -0.42}, "agreement": "The slab's 5 methods with dispersion agree on the sign, and span 0.08 eV, or 20% of r²SCAN+rVV10's value."}, {"quantity": "reaction energy with the by-product in the gas, from the reactants apart", "eV": {"r²SCAN+rVV10": 0.42, "HSE06-D3(BJ)": 0.56, "optB88-vdW": 0.55, "rev-vdW-DF2": 0.38, "ωB97M-V": 0.52, "r²SCAN+rVV10 in VASP": 0.43}, "agreement": "The slab's 5 methods with dispersion agree on the sign, and span 0.18 eV, or 43% of r²SCAN+rVV10's value."}, {"quantity": "desorption energy of the by-product, which includes the surface's relaxation afterwards, with no barrier searched for", "eV": {"r²SCAN+rVV10": 0.83, "HSE06-D3(BJ)": 0.89, "optB88-vdW": 0.93, "rev-vdW-DF2": 0.72, "ωB97M-V": 0.86, "r²SCAN+rVV10 in VASP": 0.85}, "agreement": "The slab's 5 methods with dispersion agree on the sign, and span 0.21 eV, or 25% of r²SCAN+rVV10's value."}], "states": [{"state": "the saddle", "is": "a saddle", "energy_eV": 1.16, "lengths_Å": {"Si116–O142": 1.95, "H143–O102": 1.03, "O142–H143": 1.46, "Si116–O102": 1.84}, "angles_deg": {"H143–O142–Si116": 72, "O102–Si116–O142": 73, "O142–H143–O102": 129, "Si116–O102–H143": 85}, "imaginary_wavenumber_per_cm": 144, "bonded_neighbours_Å": {"O102": "H143 1.03, Si116 1.84, Hf55 2.13", "Si116": "O102 1.84, O142 1.95, C125 1.88, C117 1.89, C121 1.95", "O142": "H144 0.96, Si116 1.95", "H143": "O102 1.03"}, "bader_charges_e": {"O102": -1.45, "Si116": 3.04, "O142": -1.34, "H143": 0.63}, "gap_eV": {"r²SCAN+rVV10": 4.09, "HSE06-D3(BJ)": 5.1}, "dipole_e_Å": 0.2}, {"state": "the path's end", "is": "a minimum", "energy_eV": -0.41, "lengths_Å": {"Si116–O142": 1.66, "H143–O102": 0.97, "O142–H143": 1.93, "Si116–O102": 3.62}, "bonded_neighbours_Å": {"O102": "H143 0.97, Hf55 1.95", "Si116": "O142 1.66, C117 1.86, C125 1.87, C121 1.87", "O142": "H144 0.98, Si116 1.66", "H143": "O102 0.97"}, "bader_charges_e": {"O102": -1.31, "Si116": 3.05, "O142": -1.48, "H143": 0.63}, "gap_eV": {"r²SCAN+rVV10": 4.36, "HSE06-D3(BJ)": 5.44}, "dipole_e_Å": 0.49}, {"state": "the surface after the step", "is": "a minimum", "lengths_Å": {"H143–O102": 0.96}, "bonded_neighbours_Å": {"O102": "H143 0.96, Hf55 2.00", "H143": "O102 0.96"}, "bader_charges_e": {"O102": -1.26, "H143": 0.57}, "gap_eV": {"r²SCAN+rVV10": 4.35, "HSE06-D3(BJ)": 5.32}, "band_edges_from_the_vacuum_eV": {"r²SCAN+rVV10": {"highest_filled": -5.52, "lowest_empty": -1.16}, "HSE06-D3(BJ)": {"highest_filled": -6.21, "lowest_empty": -0.89}}, "dipole_e_Å": 0.61}]}], "rates": {"about": "Rates are by transition-state theory, from each named method's energies on r²SCAN+rVV10's structures, with a value for each temperature. The spread is the range of the methods' logarithms. rev-vdW-DF2 and optB88-vdW are close kin, so their agreement shows little. Gases are ideal, with their translation, rigid rotation, symmetry number and spin. Calculated vibrations are r²SCAN+rVV10's harmonic ones, of the whole molecule and of the surface's light atoms that it engages. A small imaginary one counts as real, and any under 50 cm⁻¹ is raised to that. Estimated vibrations come from a rule of ours, which turns a gas's rigid motions into soft vibrations and is fitted to calculated ones, so their prefactors are only typical ones. On 919 calculated states, most of them outside that fit, it misses the free energy's thermal part by 12% on average (about 13-fold in a rate at 280 °C), and by far more with bulky ligands, so it's shifted to match a like calculated state where there is one. Every site is taken to cover 0.2 nm², to match the calculated one, to ignore its neighbours and to trap each molecule that strikes it while it's empty. Desorption follows from that by detailed balance. “At once” marks a constant over kT/h, about 10¹³ s⁻¹, where this theory fails and no spread is given. A reaction's rate is how fast an unreacted site is converted for good, if that were its only reaction. A layer's group that leaves as a molecule counts as lost only once it's in the gas. The rate includes the wait for a molecule, so it can't exceed the collisions, and methods that all reach that limit may still differ on the barrier. Tunnelling, other conformers and a weakly bound molecule's free gliding are left out, so the spread isn't the whole error. These are single steps on an ideal face, and not rates of growth.", "celsius": [150, 250, 350, 450], "gas_pressure_Pa": 10, "log10_collisions_with_a_site_per_second": [4.8, 4.7, 4.7, 4.7], "the_whole_molecule": {"vibrations": "calculated", "entropy_of_adsorption_J_per_mol_K_at_250_C_and_1_bar": -142, "desorption": {"log10_prefactor_per_second_at_250_C": 15.9, "arrhenius_activation_energy_eV_at_250_C": {"r²SCAN+rVV10": 0.71, "rev-vdW-DF2": 0.68, "optB88-vdW": 0.71, "HSE06-D3(BJ)": 0.68, "ωB97M-V": 0.65}, "log10_rate_constant_per_second": {"r²SCAN+rVV10": [7.5, 9.1, 10.2, 10.9], "rev-vdW-DF2": [7.8, 9.4, 10.4, 11.1], "optB88-vdW": [7.4, 9.1, 10.2, 10.9], "HSE06-D3(BJ)": [7.8, 9.3, 10.4, 11.1], "ωB97M-V": [8.1, 9.6, 10.6, 11.3], "spread": [0.7, 0.5, 0.4, 0.4]}}, "log10_share_of_sites_taken_if_it_did_not_react": {"r²SCAN+rVV10": [-2.7, -4.4, -5.5, -6.3], "rev-vdW-DF2": [-3.0, -4.6, -5.7, -6.5], "optB88-vdW": [-2.7, -4.3, -5.5, -6.3], "HSE06-D3(BJ)": [-3.0, -4.6, -5.7, -6.5], "ωB97M-V": [-3.3, -4.9, -5.9, -6.7], "spread": [0.6, 0.6, 0.4, 0.4]}}, "reactions": [{"equation": "C₃H₉OSi* + H₂O → C₃H₁₀OSi + OH*", "vibrations": "calculated", "over_its_transition_state_from_the_bound_molecule": {"log10_prefactor_per_second_at_250_C": 12.0, "arrhenius_activation_energy_eV_at_250_C": {"r²SCAN+rVV10": 0.72, "rev-vdW-DF2": 0.81, "optB88-vdW": 0.77, "HSE06-D3(BJ)": 0.83, "ωB97M-V": 0.72}, "log10_rate_constant_per_second": {"r²SCAN+rVV10": [3.5, 5.1, 6.2, 7.0], "rev-vdW-DF2": [2.4, 4.2, 5.5, 6.4], "optB88-vdW": [2.8, 4.6, 5.8, 6.6], "HSE06-D3(BJ)": [2.1, 4.0, 5.3, 6.2], "ωB97M-V": [3.5, 5.1, 6.2, 7.0], "spread": [1.4, 1.1, 0.9, 0.8]}}, "log10_reverse_rate_constant_per_second": {"r²SCAN+rVV10": [12.7, 12.6, 12.6, 12.5], "rev-vdW-DF2": [12.6, 12.5, 12.5, 12.4], "optB88-vdW": [12.3, 12.3, 12.3, 12.3], "HSE06-D3(BJ)": [12.3, 12.3, 12.3, 12.3], "ωB97M-V": [12.0, 12.1, 12.1, 12.1], "spread": [0.7, 0.5, 0.5, 0.4]}, "desorption_of_its_by_product": "at once", "log10_chance_that_a_colliding_molecule_reacts_before_it_leaves": {"r²SCAN+rVV10": [-4.0, -4.0, -3.9, -3.9], "rev-vdW-DF2": [-5.4, -5.1, -4.9, -4.8], "optB88-vdW": [-4.6, -4.5, -4.4, -4.3], "HSE06-D3(BJ)": [-5.7, -5.3, -5.1, -4.9], "ωB97M-V": [-4.7, -4.5, -4.4, -4.3], "spread": [1.7, 1.3, 1.2, 1.0]}, "log10_rate_per_site_per_second_if_it_were_the_only_reaction": {"r²SCAN+rVV10": [0.8, 0.8, 0.8, 0.8], "rev-vdW-DF2": [-0.6, -0.4, -0.2, -0.1], "optB88-vdW": [0.1, 0.2, 0.3, 0.4], "HSE06-D3(BJ)": [-0.9, -0.6, -0.4, -0.2], "ωB97M-V": [0.1, 0.2, 0.3, 0.4], "spread": [1.7, 1.4, 1.2, 1.0]}}, {"equation": "C₃H₉Si* + H₂O → C₃H₁₀OSi + H*", "vibrations": "calculated and estimated", "over_its_transition_state_from_the_bound_molecule": {"log10_prefactor_per_second_at_250_C": 12.0, "log10_rate_constant_per_second": {"r²SCAN+rVV10": [-11.0, -6.6, -3.6, -1.5], "rev-vdW-DF2": [-11.1, -6.7, -3.7, -1.5], "optB88-vdW": [-11.5, -7.0, -3.9, -1.7], "HSE06-D3(BJ)": [-11.6, -7.1, -4.0, -1.8], "ωB97M-V": [-11.1, -6.7, -3.7, -1.5], "spread": [0.6, 0.5, 0.4, 0.3]}}, "log10_rate_per_site_per_second_if_it_were_the_only_reaction": {"r²SCAN+rVV10": [-13.7, -11.0, -9.1, -7.7], "rev-vdW-DF2": [-14.2, -11.3, -9.4, -8.0], "optB88-vdW": [-14.1, -11.3, -9.4, -8.0], "HSE06-D3(BJ)": [-14.6, -11.7, -9.7, -8.3], "ωB97M-V": [-14.4, -11.6, -9.6, -8.2], "spread": [0.9, 0.7, 0.6, 0.6]}}]}, "notes_on_the_results": {"doubts": ["The layer is crowded, in that its weakest molecule gains 0.3 eV less than a lone one in r²SCAN+rVV10. Any one molecule's loss can relieve that, so a fast loss may only thin the layer."]}, "run_times": ["r²SCAN+rVV10 relaxation in our DFT code, with the learned potential PET-MAD choosing the steps, 9 runs (129 to 144 atoms): 67 to 292 s each on 16 vCPUs (AMD EPYC, Intel Xeon).", "r²SCAN+rVV10 single point in our DFT code, with a search for lower electronic states, 17 runs (129 to 144 atoms): 117 to 459 s each on 16 vCPUs (AMD EPYC, Intel Xeon).", "r²SCAN+rVV10 relaxation of a molecule in our DFT code, with the learned potential PET-MAD choosing the steps, 3 runs (3 to 15 atoms): 14 to 146 s each on 8 vCPUs (AMD EPYC, Intel Xeon).", "r²SCAN+rVV10 single point of a molecule in our DFT code, with a search for lower electronic states, 3 runs (3 to 15 atoms): 15 to 37 s each on 8 vCPUs (AMD EPYC).", "search for the step's paths with the learned potential PET-MAD and D3(BJ), 2 runs (144 atoms): 3,351 to 4,373 s each on 32 vCPUs (AMD EPYC, Intel Xeon).", "r²SCAN+rVV10 search for saddles and their ends in our DFT code, with the learned potential PET-MAD choosing the steps, 2 runs (144 atoms): 1,301 to 1,847 s each on 16 vCPUs (AMD EPYC, Intel Xeon).", "anneals by molecular dynamics, and relaxations with a learned potential, and not DFT, 2 runs (129 atoms): 52 to 62 s each on one shared H100.", "rev-vdW-DF2 single point of a molecule in our DFT code, with a search for lower electronic states, 3 runs (3 to 15 atoms): 9 to 52 s each on 8 vCPUs (AMD EPYC, Intel Xeon).", "optB88-vdW single point of a molecule in our DFT code, with a search for lower electronic states, 3 runs (3 to 15 atoms): 16 to 59 s each on 8 vCPUs (AMD EPYC, Intel Xeon).", "HSE06-D3(BJ) single point of a molecule in our DFT code, with a search for lower electronic states, 3 runs (3 to 15 atoms): 10 to 75 s each on 8 vCPUs (AMD EPYC, Intel Xeon).", "ωB97M-V single point of a molecule in our DFT code, with a search for lower electronic states, 3 runs (3 to 15 atoms): 44 to 176 s each on 8 vCPUs (AMD EPYC, Intel Xeon).", "rev-vdW-DF2 single point in our DFT code, with a search for lower electronic states (141 atoms): 145 s on 16 vCPUs (Intel Xeon).", "optB88-vdW single point in our DFT code, with a search for lower electronic states (141 atoms): 213 s on 16 vCPUs (Intel Xeon).", "HSE06-D3(BJ) single point in our DFT code, with a search for lower electronic states (141 atoms): 1,104 s on 16 vCPUs (Intel Xeon).", "ωB97M-V single point in our DFT code, with a search for lower electronic states (141 atoms): 3,647 s on 16 vCPUs (Intel Xeon).", "rev-vdW-DF2 single points on 5 structures in our DFT code, with a search for lower electronic states (144 atoms): 1,003 s on 16 vCPUs (Intel Xeon).", "optB88-vdW single points on 5 structures in our DFT code, with a search for lower electronic states (144 atoms): 487 s on 16 vCPUs (AMD EPYC).", "HSE06-D3(BJ) single points on 5 structures in our DFT code, with a search for lower electronic states (144 atoms): 2,840 s on 16 vCPUs (AMD EPYC).", "ωB97M-V single points on 5 structures in our DFT code, with a search for lower electronic states (144 atoms): 8,039 s on 16 vCPUs (AMD EPYC).", "rev-vdW-DF2 single points on 4 structures in our DFT code, with a search for lower electronic states (144 atoms): 248 s on 16 vCPUs (AMD EPYC).", "optB88-vdW single points on 4 structures in our DFT code, with a search for lower electronic states (144 atoms): 386 s on 16 vCPUs (Intel Xeon).", "HSE06-D3(BJ) single points on 4 structures in our DFT code, with a search for lower electronic states (144 atoms): 2,284 s on 16 vCPUs (AMD EPYC).", "ωB97M-V single points on 4 structures in our DFT code, with a search for lower electronic states (144 atoms): 7,582 s on 16 vCPUs (AMD EPYC).", "r²SCAN+rVV10 force constants by finite differences in our DFT code, 9 runs (129 to 144 atoms): 733 to 2,626 s each on 16 vCPUs (AMD EPYC, Intel Xeon).", "r²SCAN+rVV10 force constants by finite differences in our DFT code, 2 runs (3 to 15 atoms): 57 to 414 s each on 8 vCPUs (AMD EPYC)."]}